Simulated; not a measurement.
{"formula": "GdTa3O9", "space_group": "P2_1/m", "property": "surface energy and band edges", "of": {"face": "(0 0 1)", "termination": "2 O, with Gd at 0.26 Å beneath it as cut"}, "method": {"name": "r²SCAN on a slab, with HSE06 for the band edges that are marked so", "program": "dft", "known_error": "Magnets with a gap are untested, and on ten faces of other crystals ionisation energies were on average 0.8 eV too low in r²SCAN and 0.4 eV off in HSE06, and up to 1.7 and 1.1 too low."}, "notes": ["The slab was started in the crystal's magnetic order, and no other was tried at the face.", "The band edges are the crystal's own, and leave out the face's states in the gap.", "The moments are sizes, for each element's outermost atoms, however deep those lie. Each is within a sphere whose radius is about 0.4 of its atom's shortest bond, so a change in that bond at the face changes the value by that alone.", "The cut breaks 15.1 Gd–O (2.38 to 2.40 Å) and 10.1 Ta–O (2.20 Å) bonds per nm², for the two new faces together.", "The slab's atoms weren't shaken in DFT, so any distortion that orders the orbitals at the face may have been missed. In our tests with a U on six faces whose ions have a choice of orbitals, shaking lowered two surface energies, by 12 and 23%.", "The slab is bare and stoichiometric. A learned potential (PET-OMat, with Tb for Gd) chose its cut and starting positions, from which r²SCAN relaxed it, with its middle held. A reconstruction may have been missed.", "The values leave out spin–orbit coupling.", "The remaining notes are on the crystal's structure and ground state.", "In a wide-gap oxide of Ti, V, Nb, Ta, Mo or W, the gap in r²SCAN is typically 0 to 15% below the measured edge of absorption, by our tests.", "r²SCAN can choose the wrong magnetic order, or give one to a crystal that really has none."], "caution": "The crystal's structure or ground state is in some doubt; see the notes after the results.", "structure": {"cell": {"a": 5.313, "b": 7.485, "c": 8.223, "beta": 92.44}, "sites": [["Gd", "2e", 0.0338, 0.25, 0.4349], ["Ta", "2a", 0, 0, 0], ["Ta", "4f", 0.4729, 0.0074, 0.6984], ["O", "2e", 0.0947, 0.25, 0.9807], ["O", "2e", 0.3422, 0.25, 0.657], ["O", "2e", 0.4295, 0.25, 0.3122], ["O", "4f", 0.1506, 0.5613, 0.7855], ["O", "4f", 0.2616, 0.5409, 0.467], ["O", "4f", 0.3226, 0.5536, 0.1204]], "relaxed_in": "r²SCAN", "starting_structure": "a calculated one from the Materials Project", "slab": {"atoms": 78, "thickness_A": 24.6, "surface_cell": {"a": 5.31, "b": 7.48, "gamma": 90.0}}}, "values": {"surface_energy_J_per_m2": 1.64, "ionisation_energy_eV": 7.05, "electron_affinity_eV": 3.2, "ionisation_energy_hse06_eV": 7.78, "electron_affinity_hse06_eV": 2.89, "gap_at_face_eV": 3.35, "filled_surface_states_above_valence_top_eV": 0.5, "tensile_surface_stress_averaged_over_directions_N_per_m": -1.9, "outer_atoms_move_out_from_slab_middle_A": {"O": 0.01}, "moment_within_spheres_of_topmost_atoms_μB": {"Gd": 6.81}, "their_moment_within_spheres_in_the_crystal_μB": {"Gd": 6.89}}, "ground_state": {"method": "r²SCAN", "program": "dft", "energy_above_hull_meV_per_atom": 0, "magnetic_order": "antiferromagnetic", "kind_of_order_is_decided_in_this_method": false}, "notes_on_the_results": {"notes": ["The remaining notes are on the crystal's structure and ground state.", "Learned potentials relaxed some other structures of this formula and put them higher, and DFT didn't calculate them, so one may still be lower.", "The magnetic order is undecided, since the lowest states are too close to rank with confidence."]}, "run_times": {"this_property": ["The learned potential PET-OMat, first guess at the structure, which DFT may not use (26 atoms): 11 s on 4 vCPUs (AMD EPYC).", "The learned potential PET-OMat, screening and relaxations of candidate slabs, 4 runs: from 2.0 min (at most 96 atoms, 1 face) to 8.5 min (at most 200 atoms, 5 faces) on 16 vCPUs (AMD EPYC), summing to 19 min.", "r²SCAN relaxation in a fixed cell, 10 runs (spin-polarised, cell with vacuum): from 1.8 min (52 atoms, 12 k-points, 7 steps) to 11 min (156 atoms, 6 k-points, 8 steps) on 16 vCPUs (AMD EPYC), summing to 56 min.", "r²SCAN single point, 17 runs (spin-polarised): from 19 s (26 atoms, 36 k-points) to 4.4 min (156 atoms, 6 k-points, cell with vacuum) on 16 vCPUs (AMD EPYC), summing to 31 min.", "r²SCAN single point (26 atoms, 48 k-points, spin-polarised): 83 s on 4 vCPUs (AMD EPYC).", "r²SCAN single point with band energies, 5 runs (spin-polarised, cell with vacuum): from 3.1 min (78 atoms, 12 k-points, bands at 22 k-points) to 10 min (156 atoms, 6 k-points, bands at 14 k-points) on 16 vCPUs (AMD EPYC), summing to 35 min.", "r²SCAN single point with band energies, 2 runs (26 atoms, bands at 1 k-point, spin-polarised): 31 s (16 k-points) and 40 s (24 k-points) on 4 vCPUs (AMD EPYC).", "HSE06 single point with band energies (26 atoms, 16 k-points, bands at 3 k-points, spin-polarised): 84 s on 16 vCPUs (AMD EPYC).", "HSE06 single point, 4 runs (spin-polarised, cell with vacuum): from 59 min (104 atoms, 2 k-points) to 83 min (78 atoms, 4 k-points) on 32 vCPUs (AMD EPYC), summing to 4.5 h.", "HSE06 single point (52 atoms, 6 k-points, spin-polarised, cell with vacuum): 35 min on 16 vCPUs (AMD EPYC).", "Together these used 192 vCPU-hours.", "These runs were for 5 cuts of its faces together."]}}